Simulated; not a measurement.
{"formula": "Lu2FeS4", "space_group": "Fd-3m", "property": "orbital make-up of the electronic states", "method": {"name": "r²SCAN, with Löwdin's projections of the states", "program": "our DFT code", "known_error": "In our tests on 61 crystals, our DFT code and VASP agreed within 0.05 eV on a centre and 1 point on a share nine times in ten, but another choice of orbitals often changes a share by 10 to 60% of itself, and typically moves a centre by 0.1 eV, or by 0.3 for an early metal's d and 0.7 for a metal's p."}, "notes": ["Our DFT code projects the states on free atoms' orbitals, made orthogonal by Löwdin's method, and our own script averages over energy, so counts and shares are approximate.", "A shell's centre is the mean energy of the middle 80% of its filled states, over all its element's atoms, and its marks are the means around their 10% and 90% points. Its count includes its share of the bonds, so a formally empty shell has one too.", "Energies are from the valence-band top, and states are counted down to −12 eV, or −17 for Lu 5d and S 3p. A shell may have gaps between its marks, so its centre is a mean and needn't be a level. Weight in a distant band can pull a mark far out, and the centre too.", "The shares of the highest filled and the lowest empty state are means over any states that are degenerate with them. Those within 0.3 eV can differ, since a flatter band nearby can outweigh that state.", "The rest of the states lies in shells that aren't named, such as most elements' outer s, or in no orbital, as between the atoms. Most metals' empty p shells aren't projected on, so their neighbours' counts and shares take in part of that weight.", "The d shell of Lu is wide enough to take in part of the neighbours' states, so its weight in the filled states can be too high.", "r²SCAN puts Lu's filled 4f levels too high, so their centre is too shallow.", "These states are calculated without spin–orbit coupling, which would split Lu 4f.", "The remaining notes are on the crystal's structure and ground state.", "r²SCAN can choose the wrong magnetic order, or give one to a crystal that really has none."], "caution": "The crystal's structure or ground state is in some doubt; see the notes after the results.", "values": {"filled_shells": {"Lu 5d": {"electrons_per_atom": 1.9, "centre_eV": null, "lower_mark_eV": null, "upper_mark_eV": -2.2}, "Lu 4f": {"electrons_per_atom": 14.0, "centre_eV": -4.86, "lower_mark_eV": -5.0, "upper_mark_eV": -4.8}, "Fe 3d": {"electrons_per_atom": 6.3, "centre_eV": -3.38, "lower_mark_eV": -5.1, "upper_mark_eV": -0.6}, "S 3p": {"electrons_per_atom": 4.8, "centre_eV": -3.31, "lower_mark_eV": -5.1, "upper_mark_eV": -1.8}}, "shares_within_0.3_eV_of_the_valence_band_top_percent": {"Fe 3d": 84, "S 3p": 9, "Lu 5d": 5, "the rest": 2}, "shares_within_0.3_eV_of_the_conduction_band_bottom_percent": {"Fe 3d": 84, "Lu 5d": 9, "S 3p": 4, "the rest": 4}, "shares_of_the_highest_filled_state_percent": {"Fe 3d": 73, "S 3p": 21, "Lu 5d": 4, "the rest": 2}, "shares_of_the_lowest_empty_state_percent": {"Fe 3d": 73, "Lu 5d": 22, "S 3p": 1, "the rest": 4}}, "structure": {"origin_choice": 2, "cell": {"a": 10.797}, "sites": [["Lu", "16c", 0, 0, 0], ["Fe", "8b", 0.375, 0.375, 0.375], ["S", "32e", 0.2474, 0.2474, 0.2474]], "relaxed_in": "r²SCAN", "starting_structure": "a measured one from the Crystallography Open Database"}, "ground_state": {"method": "r²SCAN", "program": "our DFT code", "energy_above_hull_meV_per_atom": 49, "magnetic_order": "antiferromagnetic"}, "notes_on_the_results": {"notes": ["Part of Lu 5d lies far down, among the s bands, which pull its lower mark down to −13.1 eV, and can pull its centre too, which comes out at −4.97 eV, so neither is given as a value.", "The remaining notes are on the crystal's structure and ground state.", "In its magnetic order, a distortion strains the crystal by up to 0.6% and shifts atoms by up to 0.02 Å, which is averaged out in the structure that is given.", "Without a U, the gap in r²SCAN of a compound with moments on an open d shell can be several times too narrow."]}, "run_times": {"this_property": ["Our DFT code, r²SCAN single point with density of states (28 atoms, 48 k-points, 320-point k-mesh for the density of states, spin-polarised): 2.6 min on 16 vCPUs (AMD EPYC)."]}}